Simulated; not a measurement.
{"material": "amorphous SiO₂/largely crystalline HfO₂ with an oxide layer of In, at 10.9×10¹⁴ cations/cm²", "family": "thinner and thicker dipole layers between amorphous silica and largely crystalline hafnia", "design": {"dopant": "In", "codopant": null, "share": 50, "cations": 12}, "added_cations_1e14_per_cm2": {"In": 10.88}, "method": "Learned potentials made this structure. NEP89 quenched the two films, and PET-MAD relaxed them, and then, with every mass set to 25 u, melted the middle of the stack at 5000 K, held it at 3200 K for 4.5 ps, cooled it to 1400 K in 9 ps and then to 100 K, and relaxed it. r²SCAN at 500 eV (PAW, Γ point, dipole correction) then relaxed it for up to 12 steps, towards 0.12 eV/Å. Atoms tagged 0 stayed where the potentials put them, and those tagged 2 moved as one body. The undoped stacks' and crystalline oxides' values were calculated beforehand in the DFT code, with the same PAW files. A threshold shift is the vacuum step of a blank, which is the same stack with a layer of HfO₂, less this stack's. The blank's layer has as many cations as this one. What HSE06 adds to the blank is taken from a blank with eight. No cell was tested for whether bonds still join the silica to the hafnia.", "check_against_measurements": "At this dose the method failed its check. With La, Al and Y, mean shifts from the blank were 0.37 V off, where predicting no shift gives 0.29, though the three came out in the measured order. From the stack with no layer, which wasn't the check's zero, they were 0.20 V off. The measured values were interpolated or scaled from other doses, and the other elements and quantities are unchecked at this one. No measured shift was compared for In.", "limits": "There is no silicon channel, gate metal or fixed charge, and the layer was put at the interface by hand. The potentials have no explicit long-range electrostatics. PET-MAD's energies favour large dipoles more than r²SCAN's do, so it probably exaggerates differences between layers. The slab's free faces can set its gap. The melt's height is fixed by an assumed volume for each oxide, which the added thickness mostly repeats.", "note": "This is one small glass. Its step scatters from glass to glass by 0.6 to 1.2 V, depending on the layer, so only the mean of many is a prediction. A state's shares are as the DFT code divides it among the atoms, and another division would give other shares.", "zero_of_the_shifts": "The blank only adds HfO₂ to HfO₂, which should shift nothing, yet its vacuum step lies 0.41 ± 0.05 V from that of the stack with no layer, for an unknown cause. So the zero of these shifts is unsure by about that much, and those from the blank were mostly more negative than the measured ones. This layer's mean shift is negative from the blank and positive from the stack with no layer, so the calculation doesn't show which way it moves a threshold.", "threshold_shift_of_all_cells_V": {"mean": -0.212, "standard_error": 0.07, "cells": 126, "mean_from_the_stack_with_no_layer": 0.197}, "r2SCAN": {"vacuum_step_hafnia_less_silica_eV": -0.921, "slab_gap_eV": 2.532, "highest_filled_state_shares": {"Si": 0.0, "O": 0.95, "Hf": 0.05, "In": 0.0}, "lowest_empty_state_shares": {"Si": 0.02, "O": 0.55, "Hf": 0.04, "In": 0.39}, "threshold_shift_V": -1.05, "largest_force_left_eV_per_angstrom": 0.328, "dopants": {"In": {"effective_coordination_number": 4.78, "oxygen_bond_angstrom": 2.124, "share_of_its_oxygens_on_Si": 0.31, "share_of_its_oxygens_on_Hf": 0.59}}, "Si_O_Si_bridges": 42, "oxygens_on_one_Si": 12, "O_O_bonds": 0}, "structure_from_the_learned_potentials": {"cell_angstrom": [10.5, 10.5, 30.0], "elements": "Si O Si O O Si Si O Si O O O O Si O Si O O O O Si O Si O O Si Si Si O O O O Si O O Si O O O Si O O O Si O Si O O O O O O O Si Si O O O O O O O Si Si Si O Si O O Si O O O Hf O O O Hf Hf O Hf O O O O O O O O O O Hf O O O Hf O O O Hf O O O O O Hf O O O Hf O Hf O Hf Hf O Hf O O O O O Hf Hf O Hf Hf O O O Hf O Hf Hf O O Hf O O O Hf O Hf Hf In O In O O O O O O O O O In In In O O O In In In In O O O In O In In O", "tags": "000011000110111111111010000111101010110101001101010011001110000000001100122111212212122122211111112122112221221221221211122211112212211221222111111111111111111111111111111111", "positions_angstrom": [[4.75, 7.036, 8.58], [2.42, 5.132, 5.834], [0.911, 1.338, 6.099], [9.968, 1.146, 5.33], [9.479, 2.34, 14.605], [7.378, 5.685, 9.358], [4.015, 5.354, 6.212], [6.361, 6.863, 8.79], [9.177, 10.267, 5.763], [10.404, 8.221, 9.947], [7.653, 9.145, 11.207], [8.077, 5.046, 7.933], [0.511, 4.383, 12.808], [4.399, 0.656, 11.029], [6.43, 4.645, 10.281], [0.394, 8.401, 11.49], [2.158, 4.158, 10.662], [10.179, 7.4, 12.537], [4.553, 1.02, 9.462], [2.249, 8.718, 9.187], [1.34, 4.627, 9.297], [4.184, 5.686, 7.821], [3.085, 8.394, 10.534], [8.884, 2.545, 8.045], [4.571, 6.675, 5.424], [6.017, 2.934, 6.187], [1.333, 4.062, 6.428], [7.302, 0.176, 11.09], [1.968, 7.884, 11.629], [7.314, 0.141, 14.31], [3.719, 9.715, 11.137], [9.097, 10.41, 7.403], [0.728, 3.687, 11.385], [2.568, 8.235, 5.443], [2.846, 3.104, 14.03], [8.727, 3.839, 7.072], [0.207, 9.959, 11.938], [7.119, 0.886, 9.616], [7.56, 3.459, 5.982], [1.243, 10.118, 16.089], [10.188, 4.301, 6.435], [8.498, 1.044, 11.877], [1.618, 2.688, 5.593], [0.97, 7.788, 8.796], [1.282, 6.208, 8.982], [10.035, 0.819, 11.376], [4.386, 8.223, 7.52], [0.483, 2.087, 11.827], [6.209, 0.022, 7.439], [9.949, 0.72, 9.793], [0.701, 8.116, 7.261], [10.209, 9.089, 5.243], [10.422, 4.062, 9.995], [4.09, 2.726, 13.104], [6.171, 10.5, 5.809], [0.667, 1.459, 7.699], [8.391, 6.304, 10.426], [4.781, 4.018, 12.395], [4.141, 7.266, 10.076], [5.818, 1.536, 5.348], [7.659, 10.104, 5.233], [1.819, 3.884, 7.949], [4.148, 8.184, 5.897], [5.887, 1.155, 8.549], [1.2, 8.951, 5.957], [4.926, 4.071, 5.795], [9.696, 1.158, 8.289], [5.078, 9.391, 5.308], [7.4, 3.768, 12.66], [6.248, 4.605, 11.922], [1.77, 10.483, 5.969], [5.759, 2.565, 7.758], [6.382, 7.738, 20.951], [4.25, 2.528, 24.342], [0.25, 9.531, 22.754], [1.624, 4.435, 21.077], [5.196, 0.936, 19.176], [5.735, 9.701, 20.451], [6.916, 7.778, 23.24], [0.436, 9.46, 19.071], [4.253, 6.026, 24.341], [3.107, 0.778, 24.764], [1.198, 6.098, 18.594], [5.549, 7.776, 24.712], [10.146, 10.379, 16.496], [0.252, 6.03, 22.754], [5.501, 9.53, 22.756], [8.097, 7.669, 14.346], [0.297, 4.278, 24.709], [8.026, 2.528, 22.951], [8.029, 6.028, 22.949], [1.904, 6.618, 16.659], [7.994, 9.504, 19.708], [2.82, 6.253, 14.724], [4.44, 4.003, 20.117], [5.403, 5.896, 20.657], [4.622, 2.799, 17.003], [6.928, 2.856, 18.864], [8.357, 4.278, 24.762], [2.677, 4.907, 19.397], [5.498, 2.529, 22.755], [3.109, 7.779, 24.763], [0.145, 6.072, 15.542], [1.4, 7.673, 21.168], [0.247, 2.527, 22.751], [9.502, 2.527, 24.339], [3.106, 4.278, 24.767], [1.493, 0.862, 21.113], [5.548, 4.277, 24.711], [9.505, 9.527, 24.342], [6.669, 0.818, 21.194], [9.501, 6.027, 24.339], [0.3, 0.779, 24.711], [8.113, 4.516, 19.26], [1.665, 4.278, 23.238], [2.779, 9.529, 22.952], [7.512, 7.752, 18.882], [5.501, 6.027, 22.754], [7.723, 0.162, 17.245], [9.745, 1.87, 18.694], [3.617, 9.484, 19.875], [8.359, 0.78, 24.766], [4.252, 9.528, 24.341], [6.915, 0.778, 23.241], [8.742, 6.469, 19.792], [1.707, 9.486, 20.496], [6.197, 1.474, 17.337], [8.384, 7.926, 17.12], [2.776, 2.529, 22.953], [2.779, 6.027, 22.952], [2.625, 2.423, 17.187], [5.549, 0.78, 24.713], [1.665, 0.777, 23.237], [4.002, 9.371, 17.786], [4.583, 8.597, 13.739], [8.027, 9.528, 22.958], [1.667, 7.778, 23.238], [3.149, 4.877, 17.345], [8.358, 7.775, 24.766], [0.299, 7.779, 24.71], [6.914, 4.278, 23.238], [2.094, 2.871, 18.97], [5.751, 2.515, 20.483], [9.33, 10.466, 18.471], [8.388, 9.423, 15.531], [5.743, 8.766, 18.593], [0.529, 2.58, 20.464], [6.212, 5.832, 15.649], [8.715, 4.707, 17.339], [3.717, 6.486, 20.02], [5.851, 0.517, 11.785], [1.0, 2.96, 16.273], [2.318, 0.315, 17.24], [1.403, 8.526, 16.166], [7.264, 2.667, 16.119], [3.571, 1.718, 11.9], [1.033, 6.187, 13.651], [0.968, 2.315, 14.175], [7.482, 2.235, 13.989], [5.214, 1.923, 13.996], [6.192, 6.156, 12.547], [9.672, 4.112, 20.338], [5.261, 10.343, 14.286], [5.244, 4.805, 17.087], [0.133, 6.086, 20.59], [7.952, 7.352, 12.169], [6.373, 5.809, 18.772], [3.626, 7.62, 17.142], [6.83, 4.284, 21.059], [9.391, 2.806, 16.64], [1.572, 0.378, 14.723], [4.905, 6.702, 14.226], [8.498, 6.211, 15.822], [5.004, 0.013, 16.435]]}, "structure_after_r2SCAN": {"cell_angstrom": [10.5, 10.5, 30.0], "elements": "Si O Si O O Si Si O Si O O O O Si O Si O O O O Si O Si O O Si Si Si O O O O Si O O Si O O O Si O O O Si O Si O O O O O O O Si Si O O O O O O O Si Si Si O Si O O Si O O O Hf O O O Hf Hf O Hf O O O O O O O O O O Hf O O O Hf O O O Hf O O O O O Hf O O O Hf O Hf O Hf Hf O Hf O O O O O Hf Hf O Hf Hf O O O Hf O Hf Hf O O Hf O O O Hf O Hf Hf In O In O O O O O O O O O In In In O O O In In In In O O O In O In In O", "tags": "000011000110111111111010000111101010110101001101010011001110000000001100122111212212122122211111112122112221221221221211122211112212211221222111111111111111111111111111111111", "positions_angstrom": [[4.75, 7.036, 8.58], [2.42, 5.132, 5.834], [0.911, 1.338, 6.099], [9.968, 1.146, 5.33], [9.568, 2.21, 14.437], [7.375, 5.676, 9.325], [4.015, 5.354, 6.212], [6.361, 6.863, 8.79], [9.177, 10.267, 5.763], [10.386, 8.234, 9.912], [7.723, 9.191, 11.112], [8.077, 5.046, 7.933], [0.632, 4.33, 12.787], [4.372, 0.702, 11.016], [6.408, 4.64, 10.219], [0.375, 8.407, 11.449], [2.202, 4.145, 10.624], [10.176, 7.349, 12.432], [4.545, 1.035, 9.449], [2.233, 8.743, 9.178], [1.366, 4.643, 9.284], [4.184, 5.686, 7.821], [3.073, 8.446, 10.524], [8.884, 2.545, 8.045], [4.571, 6.675, 5.424], [6.017, 2.934, 6.187], [1.333, 4.062, 6.428], [7.315, 0.204, 11.042], [1.954, 7.893, 11.603], [7.392, 0.168, 14.054], [3.602, 9.811, 11.13], [9.097, 10.41, 7.403], [0.776, 3.662, 11.338], [2.568, 8.235, 5.443], [3.008, 3.059, 14.178], [8.727, 3.839, 7.072], [0.169, 9.948, 11.932], [7.13, 0.938, 9.591], [7.56, 3.459, 5.982], [1.445, 10.302, 15.931], [10.188, 4.301, 6.435], [8.501, 1.114, 11.802], [1.618, 2.688, 5.593], [0.97, 7.788, 8.796], [1.32, 6.221, 8.993], [10.038, 0.815, 11.347], [4.386, 8.223, 7.52], [0.538, 2.062, 11.742], [6.209, 0.022, 7.439], [9.961, 0.682, 9.772], [0.701, 8.116, 7.261], [10.209, 9.089, 5.243], [10.448, 4.087, 9.985], [4.198, 2.781, 13.134], [6.171, 10.5, 5.809], [0.667, 1.459, 7.699], [8.413, 6.284, 10.37], [4.814, 4.1, 12.41], [4.15, 7.335, 10.071], [5.818, 1.536, 5.348], [7.659, 10.104, 5.233], [1.819, 3.884, 7.949], [4.148, 8.184, 5.897], [5.887, 1.155, 8.549], [1.2, 8.951, 5.957], [4.926, 4.071, 5.795], [9.696, 1.158, 8.289], [5.078, 9.391, 5.308], [7.463, 3.883, 12.571], [6.267, 4.672, 11.861], [1.77, 10.483, 5.969], [5.759, 2.565, 7.758], [6.38, 7.946, 20.655], [4.221, 2.716, 24.05], [0.221, 9.719, 22.461], [1.633, 4.61, 20.805], [5.213, 1.158, 18.91], [5.668, 9.899, 20.138], [6.887, 7.965, 22.947], [0.541, 9.611, 18.777], [4.224, 6.214, 24.048], [3.078, 0.966, 24.471], [1.273, 6.313, 18.338], [5.52, 7.964, 24.419], [10.326, 10.306, 16.268], [0.223, 6.218, 22.461], [5.471, 9.718, 22.463], [8.136, 7.791, 14.168], [0.268, 4.465, 24.416], [7.997, 2.715, 22.658], [7.999, 6.216, 22.656], [2.043, 6.726, 16.46], [8.102, 9.683, 19.436], [2.894, 6.317, 14.506], [4.49, 4.2, 19.806], [5.43, 6.088, 20.384], [4.77, 3.094, 16.794], [7.038, 2.984, 18.619], [8.327, 4.466, 24.469], [2.702, 5.055, 19.182], [5.468, 2.717, 22.462], [3.079, 7.966, 24.47], [0.272, 6.457, 15.39], [1.413, 7.864, 20.88], [0.218, 2.714, 22.458], [9.473, 2.714, 24.046], [3.077, 4.466, 24.474], [1.525, 1.037, 20.824], [5.519, 4.465, 24.419], [9.475, 9.715, 24.049], [6.646, 0.976, 20.908], [9.472, 6.214, 24.046], [0.271, 0.967, 24.418], [8.136, 4.693, 18.988], [1.636, 4.466, 22.945], [2.749, 9.717, 22.659], [7.542, 7.961, 18.656], [5.471, 6.215, 22.462], [7.848, 0.37, 16.952], [9.837, 1.987, 18.425], [3.637, 9.617, 19.476], [8.329, 0.968, 24.474], [4.223, 9.716, 24.048], [6.886, 0.966, 22.948], [8.754, 6.648, 19.545], [1.771, 9.667, 20.209], [6.234, 1.668, 17.082], [8.448, 8.095, 16.905], [2.746, 2.717, 22.66], [2.75, 6.215, 22.659], [2.733, 2.731, 16.86], [5.519, 0.967, 24.42], [1.636, 0.965, 22.944], [4.011, 9.346, 17.386], [4.56, 8.675, 13.572], [7.998, 9.716, 22.665], [1.638, 7.966, 22.945], [3.12, 4.994, 17.088], [8.329, 7.963, 24.473], [0.27, 7.967, 24.417], [6.885, 4.466, 22.945], [2.14, 3.069, 18.672], [5.794, 2.692, 20.195], [9.416, 10.59, 18.196], [8.512, 9.562, 15.308], [5.786, 8.969, 18.294], [0.565, 2.74, 20.143], [6.334, 5.915, 15.383], [8.819, 4.868, 17.084], [3.749, 6.669, 19.738], [5.84, 0.477, 11.72], [1.011, 3.186, 16.03], [2.434, 0.666, 16.963], [2.054, 8.816, 16.299], [7.376, 2.804, 15.885], [3.627, 1.802, 11.92], [1.117, 6.214, 13.482], [1.061, 2.329, 14.045], [7.588, 2.284, 13.821], [5.372, 1.977, 13.91], [6.189, 6.243, 12.39], [9.72, 4.293, 20.013], [5.355, 10.379, 14.104], [5.204, 5.207, 16.905], [0.146, 6.285, 20.303], [7.967, 7.383, 12.062], [6.428, 6.016, 18.512], [4.052, 7.44, 16.805], [6.856, 4.478, 20.775], [9.444, 2.925, 16.43], [1.642, 0.347, 14.438], [4.957, 6.803, 14.079], [8.549, 6.367, 15.642], [5.064, 0.107, 16.215]]}, "run_times": ["melt and quench of 2 cells with the learned potential PET-MAD, 64 runs (174 atoms): 3,226 to 5,689 s each on 4 vCPUs (AMD EPYC, Intel Xeon).", "r²SCAN relaxation, 127 runs (174 atoms): 132 to 1,174 s each on 16 vCPUs (AMD EPYC, Intel Xeon).", "HSE06 single point, 4 runs (174 atoms): 539 to 1,012 s each on 16 vCPUs (AMD EPYC, Intel Xeon)."]}